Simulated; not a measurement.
{"formula": "CaCoSi2O6", "space_group": "C2/c", "property": "dielectric response", "method": {"name": "r²SCAN+U (U = 2.3 eV on Co) finite displacements for the vibrations and the Born charges, by forces and Berry phases, and HSE06 perturbation theory for the electronic permittivity, at 0 K, in its magnetic order", "program": "dft", "known_error": "In our tests of this method on magnetic insulators in which HSE06 gave a value, most of them with a U, the electronic permittivity was typically 5% from the measured one (12 crystals, whose mean errors reached 10%), and the static one typically 7% (15, many measured at room temperature, whose mean errors reached 21%)."}, "notes": ["Perturbation theory here doesn't take r²SCAN with spin, so the electronic permittivity is HSE06's, on the same structure.", "The indices and the reflectance, at normal incidence, hold well below the gap and above the vibrations, and the polarisability is by Clausius and Mossotti's relation. A single permittivity is a mean over directions, and the single index and the reflectance follow from the mean electronic permittivity. The principal indices are listed lowest first, and the birefringence is their spread.", "Tensors have x along a and y in the plane of a and b, and a Born tensor is that of the atom at its site's listed position, with a row for each direction of the field. An element's sites are numbered in the structure's order.", "The listed frequencies are harmonic, at Γ and transverse, with each degenerate set given once. Stability away from Γ wasn't calculated.", "The remaining notes are on the crystal's structure and ground state.", "In our tests on oxides, the gap in r²SCAN with a U missed measured ones by 0.5 eV on average, and was about as often too wide as too narrow.", "r²SCAN+U can choose the wrong magnetic order, or give one to a crystal that really has none."], "structure": {"cell": {"a": 9.813, "b": 8.951, "c": 5.262, "beta": 105.63}, "sites": [["Ca", "4e", 0, 0.2017, 0.25], ["Co", "4e", 0, 0.5928, 0.25], ["Si", "8f", 0.2129, 0.0927, 0.768], ["O", "8f", 0.1173, 0.4107, 0.1469], ["O", "8f", 0.1388, 0.249, 0.6766], ["O", "8f", 0.1497, 0.0186, 0.004]], "relaxed_in": "r²SCAN+U (U = 2.3 eV on Co)", "starting_structure": "a measured one from the Crystallography Open Database"}, "values": {"static_permittivity": 8.36, "electronic_permittivity": 3.01, "ionic_permittivity": 5.35, "refractive_index": 1.73, "principal_refractive_indices": [1.718, 1.734, 1.751], "birefringence": 0.033, "reflectance_below_the_gap": 0.072, "electronic_polarisability_Å3_per_formula_unit": 10.6, "static_permittivity_tensor": [[9.67, 0, -0.65], [0, 7.64, 0], [-0.65, 0, 7.77]], "electronic_permittivity_tensor": [[2.99, 0, 0.05], [0, 3.01, 0], [0.05, 0, 3.03]], "born_charges_e": [{"site": "Ca", "mean": 2.46, "tensor": [[2.35, 0, 0.12], [0, 2.44, 0], [0.12, 0, 2.6]]}, {"site": "Co", "mean": 2.22, "tensor": [[2.33, 0, 0.1], [0, 2.29, 0], [0.05, 0, 2.06]]}, {"site": "Si", "mean": 3.28, "tensor": [[3.25, -0.29, 0.06], [-0.01, 3.19, -0.17], [0.1, -0.08, 3.42]]}, {"site": "O1", "mean": -1.85, "tensor": [[-2.26, 0.14, -0.24], [0.06, -1.59, -0.06], [-0.27, -0.02, -1.7]]}, {"site": "O2", "mean": -1.86, "tensor": [[-1.74, 0.57, -0.18], [0.51, -2.12, 0.15], [-0.15, 0.03, -1.71]]}, {"site": "O3", "mean": -1.92, "tensor": [[-1.59, -0.21, 0.26], [-0.17, -1.83, 0.6], [0.24, 0.66, -2.34]]}], "infrared_active_frequencies_cm-1": [121, 156, 177, 216, 231, 242, 264, 288, 300, 304, 346, 364, 404, 411, 443, 459, 492, 494, 503, 619, 676, 864, 899, 952, 960, 1033, 1049], "permittivity_that_each_adds": [0.82, 0.1, 0.23, 0.51, 0.23, 0.57, 0.09, 0.12, 0.53, 0.01, 0.13, 0.02, 0.04, 0.07, 0.71, 0.22, 0.04, 0.14, 0.0, 0.07, 0.01, 0.22, 0.06, 0.15, 0.06, 0.11, 0.09], "other_optical_frequencies_cm-1": [109, 131, 151, 153, 168, 186, 192, 231, 237, 278, 290, 314, 314, 340, 349, 378, 382, 436, 494, 499, 522, 544, 658, 708, 865, 897, 969, 1009, 1020, 1024], "highest_polar_longitudinal_frequency_cm-1": 1130}, "measured": ["Measured: static permittivity 8.94 (ceramic, at 1 MHz, 93.6% dense, not porosity corrected).", "Measured: static permittivity 8.5 (monoclinic C2/c, ceramic, at 8-12 GHz, corrected for porosity)."], "ground_state": {"method": "r²SCAN+U", "program": "dft", "energy_above_hull_meV_per_atom": 0, "magnetic_order": "antiferromagnetic"}, "notes_on_the_results": {"notes": ["Of the 5.35 that the ions add to the mean permittivity, 0.82 comes from the vibration at 121 cm⁻¹ (kinetic energy 53% Ca, 25% O and 19% Co), 0.71 from that at 443 cm⁻¹ (68% O and 30% Si) and 0.57 from that at 242 cm⁻¹ (48% O and 46% Co). The polar vibrations' mean frequency, weighted by what each adds and taken over inverse squares, is 221 cm⁻¹.", "The lowest optical vibration's kinetic energy is 67% Ca, 14% O and 13% Si, and the highest one's 57% O and 43% Si.", "The structure's symmetry forbids piezoelectricity.", "For comparison, the crystal was relaxed again and calculated wholly in PBEsol, with a U of 3.32 eV on Co. Its volume there is 0.6% smaller. That gives a mean electronic permittivity of 3.41 and a static one of 9.19, with the lowest vibration at 108 cm⁻¹. That relaxation, and any run in PBEsol with phonons or Berry phases, count in this record's times, but not in its values."]}, "run_times": {"this_property": ["r²SCAN+U finite-difference Γ-point phonons with their ground state (40 atoms, 24 k-points, spin-polarised): 76 min on 16 vCPUs (AMD EPYC).", "r²SCAN+U single point with Berry-phase polarisation, 31 runs (40 atoms, 45 k-points, spin-polarised): 2.1 to 7.2 min each on 16 vCPUs, summing to 2.1 h.", "HSE06 single point (40 atoms, 6 k-points, spin-polarised): 4.1 min on 16 vCPUs (AMD EPYC).", "HSE06 DFPT permittivity and Born charges with their ground state (40 atoms, 6 k-points, spin-polarised): 16 min on 32 vCPUs (AMD EPYC).", "PBEsol+U single point, 3 runs (40 atoms, spin-polarised): from 11 s (24 k-points) to 21 s (84 k-points) on 16 vCPUs (AMD EPYC), summing to 45 s.", "PBEsol+U search for the lowest filling of the orbitals (40 atoms, 6 k-points, spin-polarised, light settings): 54 s on 4 vCPUs (AMD EPYC).", "PBEsol+U relaxation (40 atoms, 24 k-points, spin-polarised, 6 steps): 24 s on 16 vCPUs (AMD EPYC).", "PBEsol+U single point with band energies, 2 runs (40 atoms, 84 k-points, spin-polarised): 36 s (bands at 32 k-points) and 55 s (bands at 67 k-points) on 16 vCPUs (AMD EPYC).", "PBEsol+U DFPT Γ-point phonons, permittivity and Born charges with their ground state (40 atoms, 24 k-points, 48-point k-mesh for the field's response in a reduced basis, spin-polarised): 77 min on 16 vCPUs (AMD EPYC).", "Together these used 85 vCPU-hours."]}}